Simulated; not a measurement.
{"formula": "Sc6Ge2AsTe3", "space_group": "C2/m", "property": "orbital make-up of the electronic states", "method": {"name": "r²SCAN, with Löwdin's projections of the states", "program": "our DFT code", "known_error": "In our tests on 61 crystals, our DFT code and VASP agreed within 0.05 eV on a centre and 1 point on a share nine times in ten, but another choice of orbitals often changes a share by 10 to 60% of itself, and typically moves a centre by 0.1 eV, or by 0.3 for an early metal's d and 0.7 for a metal's p."}, "notes": ["Our DFT code projects the states on free atoms' orbitals, made orthogonal by Löwdin's method, and our own script averages over energy, so counts and shares are approximate.", "A shell's centre is the mean energy of the middle 80% of its filled states, over all its element's atoms, and its marks are the means around their 10% and 90% points. Its count includes its share of the bonds, so a formally empty shell has one too.", "Energies are from the Fermi level, and states are counted down to −17 eV. A shell may have gaps between its marks, so its centre is a mean and needn't be a level. Weight in a distant band can pull a mark far out, and the centre too.", "Densities of states are of both spins, and are converged to about 5%, except beside narrow peaks and in dips. Those at the Fermi level are averaged over about 0.1 eV, so beside a steep edge they take in its tail.", "The rest of the states lies in shells that aren't named, such as most elements' outer s, or in no orbital, as between the atoms. Most metals' empty p shells aren't projected on, so their neighbours' counts and shares take in part of that weight.", "The d shell of Sc is wide enough to take in part of the neighbours' states, so its weight in the filled states and at the Fermi level can be too high.", "These states are calculated without spin–orbit coupling, which would split Te 5p."], "structure": {"cell": {"a": 17.677, "b": 4.003, "c": 8.129, "beta": 104.43}, "sites": [["Sc", "4i", 0.1605, 0, 0.1038], ["Sc", "4i", 0.1741, 0, 0.5648], ["Sc", "4i", 0.4908, 0, 0.7662], ["Ge", "4i", 0.3335, 0, 0.6674], ["As", "2a", 0, 0, 0], ["Te", "2c", 0, 0, 0.5], ["Te", "4i", 0.3345, 0, 0.1662]], "relaxed_in": "r²SCAN", "starting_structure": "a calculated one from the Alexandria database"}, "values": {"filled_shells": {"Sc 3d": {"electrons_per_atom": 1.8, "centre_eV": -2.59, "lower_mark_eV": null, "upper_mark_eV": -0.8}, "Ge 4s": {"electrons_per_atom": 1.5, "centre_eV": -8.51, "lower_mark_eV": -9.0, "upper_mark_eV": -7.1}, "Ge 4p": {"electrons_per_atom": 3.5, "centre_eV": -2.03, "lower_mark_eV": -4.1, "upper_mark_eV": -1.2}, "As 4s": {"electrons_per_atom": 1.6, "centre_eV": -11.37, "lower_mark_eV": -11.6, "upper_mark_eV": -10.6}, "As 4p": {"electrons_per_atom": 4.1, "centre_eV": -3.26, "lower_mark_eV": -4.8, "upper_mark_eV": -2.1}, "Te 5s": {"electrons_per_atom": 1.7, "centre_eV": -12.22, "lower_mark_eV": -12.8, "upper_mark_eV": -11.1}, "Te 5p": {"electrons_per_atom": 4.7, "centre_eV": -3.84, "lower_mark_eV": -5.3, "upper_mark_eV": -2.2}}, "states_at_the_fermi_level_per_eV_per_atom": 0.24, "mean_states_per_eV_per_atom_in_ranges_from_the_fermi_level": {"−1.5 to 0 eV": 0.31, "−0.3 to 0 eV": 0.19, "0 to 0.3 eV": 0.36, "0 to 1.5 eV": 0.71}, "shares_at_the_fermi_level_percent": {"Sc 3d": 84, "Te 5p": 5, "Ge 4p": 4, "As 4p": 1, "the rest": 5}, "states_at_the_fermi_level_per_eV_per_atom_of_its_element": {"Sc 3d": 0.4, "Ge 4s": 0.001, "Ge 4p": 0.061, "As 4s": 0.002, "As 4p": 0.035, "Te 5s": 0.001, "Te 5p": 0.047}}, "ground_state": {"method": "r²SCAN", "program": "our DFT code", "energy_above_hull_meV_per_atom": 12, "magnetic_order": "none"}, "notes_on_the_results": {"notes": ["Part of Sc 3d lies far down, among the s bands, which pull its lower mark down to −6.9 eV, so that isn't given as a value.", "Within 1.5 eV of the Fermi level the density of states, per eV and atom and averaged over about 0.1 eV, is highest (1.53) at the upper end of that range. Within 1.5 eV of the Fermi level it is lowest (0.11) at −0.50 eV."]}, "run_times": {"this_property": ["Our DFT code, r²SCAN single point with density of states (12 atoms, 405 k-points, 2,601-point k-mesh for the density of states): 2.0 min on 16 vCPUs (AMD EPYC)."]}}